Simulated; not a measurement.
{"formula": "Bi3InMo2O12", "space_group": "C2/c", "property": "point defect", "of": {"defect": "Mo vacancy"}, "method": {"name": "DD-RSH-CAM supercell at one k-point, with the atoms held where r²SCAN left them after a search in PBEsol, and corrected for its size", "program": "VASP 6.6.1, with our DFT code for the band gap and the permittivities, and pydefect 0.10.1 for the correction"}, "notes": ["Charges from +2 to −6 were calculated, in a supercell of 72 atoms whose images lie 10.6 Å apart. There, at one mean-value k-point, away from Γ, VASP relaxed 77 defect structures with PBEsol, and then, with r²SCAN, the best at each charge that the defect held. A relaxation stops, often at its first step in the second functional, once it is predicted to gain under 4 meV more in the first or 8 meV in the second, and that gain is counted. One that runs out of steps may have up to 50 meV left. The size correction (after Kumagai and Oba) uses a static permittivity of 21 to 27 by axis.", "Each charge's spin was chosen at a k-point that splits degenerate levels, and in PBEsol unless another came close there, so a higher one may be the true one. Only the nearest neighbours are listed, so longer bonds may be left out.", "The remaining notes are on the crystal's structure and ground state.", "With spin–orbit coupling a gap in r²SCAN is usually too narrow, so it needn't be nearer the real one than the gap without."], "caution": "Some of these results are doubtful; see the notes after them.", "structure": {"cell": {"a": 17.058, "b": 11.62, "c": 5.37, "beta": 104.87}, "sites": [["Bi", "4e", 0, 0.1601, 0.25], ["Bi", "8f", 0.1563, 0.3822, 0.4352], ["In", "4e", 0, 0.5937, 0.25], ["Mo", "8f", 0.1683, 0.1276, 0.9274], ["O", "8f", 0.0516, 0.2921, 0.5255], ["O", "8f", 0.0854, 0.477, 0.0869], ["O", "8f", 0.0957, 0.0428, 0.7197], ["O", "8f", 0.1159, 0.2146, 0.118], ["O", "8f", 0.2163, 0.2126, 0.7381], ["O", "8f", 0.2466, 0.045, 0.1326]], "relaxed_in": "r²SCAN", "starting_structure": "a guess, made by putting other elements into another crystal's structure, and relaxing or resizing it with learned potentials"}, "values": {"host_band_gap_eV": 4.71, "stable_charges": [1, -2, -6], "further_charges_may_be_stable": true, "transition_levels": [{"charges": "+1/-2", "above_valence_band_eV": 2.06, "below_conduction_band_eV": 2.66}, {"charges": "-2/-6", "above_valence_band_eV": 3.19, "below_conduction_band_eV": 1.52}]}, "ground_state": {"method": "r²SCAN", "program": "our DFT code", "energy_above_hull_meV_per_atom": 0, "magnetic_order": "none"}, "notes_on_the_results": {"notes": ["VASP then ran DD-RSH-CAM on nine of the defect's structures and on the perfect cell, with the atoms held. Those are the states that were stable in r²SCAN or might become so, and the hybrid hasn't tested any other charge. The valence-band top is the perfect cell's highest level, moved by r²SCAN's step from its k-point to the true top, and the gap of 4.7 eV is DD-RSH-CAM's by our DFT code. These values leave out spin–orbit coupling, which narrows the ground state's gap by 0.15 eV. DD-RSH-CAM's share of exact exchange falls from 100% at short range to 20% at long range, which is the inverse of the crystal's electronic permittivity, and is half way between at 0.4 Å. Where a band edge is made of d levels whose shell isn't full, DD-RSH-CAM's gap can be far too wide: by 1 to 3 eV in the monoxides from MnO to NiO (Liu et al., 2020, J. Phys.: Condens. Matter 32, 015502). In our tests it is 0.7 eV too wide in TiO₂, whose shell is empty, and in LiCoO₂, whose cobalt has no moment, it is 6.5 eV where HSE06 gives 4.2.", "As the Fermi level rises through the gap, the defect's charge goes from +1 to −2, then −6. (+1/−2) lies 2.06 eV above the valence-band top and 2.66 eV below the conduction-band bottom. It takes more than one electron at once (negative U), and there the charge 0 lies 0.11 eV higher and −1 lies 0.11 eV higher. (−2/−6) lies 3.19 eV above the valence-band top and 1.52 eV below the conduction-band bottom. It takes more than one electron at once (negative U), and there the charge −3 lies 0.70 eV higher, −4 lies 0.38 eV higher and −5 lies 0.50 eV higher.", "Counting from the valence-band top, the study from r²SCAN's energies, in HSE06's gap of 4.0 eV, has (+1/−1) at 1.61 eV; (−1/−2) at 1.79 eV; (−2/−6) at 2.25 eV. That puts (+1/−1) 2.34 eV, (−1/−2) 2.17 eV and (−2/−6) 1.71 eV below HSE06's conduction-band bottom.", "At a charge of −6, one O atom nearby moves 1.4 Å away from the site, and then has 1 Mo at 1.92 Å, while 2 other O atoms move 0.9 Å away from the site. At a charge of −2, with two unpaired electrons and 97% of the atoms' spin on two O, one O atom nearby moves 1.2 Å towards the site, and then has 1 O at 1.22 Å, while one other O atom moves 0.7 Å away from the site. At a charge of +1, with one unpaired electron and 74% of the atoms' spin on two O, one O atom nearby moves 2.3 Å, into the empty site, and then has 1 O at 1.31 Å, while one other O atom moves 1.4 Å towards the site, and 4 atoms have between them formed 2 O–O bonds of 1.27 to 1.31 Å.", "At a charge of 0, DD-RSH-CAM leaves a force of 2.7 eV/Å, net of any in the perfect cell, on an atom of a localised state that misses being stable by 0.11 eV, so that state might gain up to some tenths of an eV by relaxing.", "At a charge of −4 at least one starting structure didn't settle, or rearranged the whole cell, and is left out. At a charge of −4 or above, the vacancy's holes can bond the anions around it in many ways. So further starting structures brought those anions together, or moved one towards the empty site. The most promising new structures, if any, were also relaxed in r²SCAN, and count where it finds them clearly lower. A still lower one isn't ruled out. At a charge of −6 the correction for the cell's size is 2.9 eV. It takes the charge as a point, and hasn't been tested here at so high a charge, so what rests on that state is less sure than usual.", "The study in r²SCAN has these doubts, which the hybrid hasn't tested. With the Fermi level at the conduction-band bottom, In on Mo's site and a distant vacancy of In together cost 0.9 eV less, so there this vacancy may turn into such a pair.", "The remaining notes are on the crystal's structure and ground state.", "The ground state's band edges weren't searched for again with spin–orbit coupling, so its gap with that may be too wide.", "Without spin–orbit coupling, a wide gap in r²SCAN of an oxide of Bi is typically within about 10% of the measured edge of absorption."], "on_the_method": {"known_error": "This sort of defect wasn't checked systematically, but donors' levels deeper than 0.1 eV were 0.4 eV from measured ones on average, and anion vacancies' 0.2 eV."}}, "run_times": {"this_property": ["Our DFT code, r²SCAN DFPT permittivity and Born charges with their ground state (36 atoms, 24 k-points, further k-points of its own for the field's response): 33 s on 16 vCPUs (AMD EPYC).", "Our DFT code, RPA@r²SCAN dielectric matrix at one q-point with its ground state (36 atoms, 2 k-points, 2,146 empty bands, 100 eV screening cutoff): 75 s on 16 vCPUs (AMD EPYC).", "Our DFT code, DD-RSH-CAM single point (36 atoms, 12 k-points): 90 s on 16 vCPUs (AMD EPYC).", "Our DFT code, DD-RSH-CAM's screened stand-in single point with band energies (36 atoms, 12 k-points, bands at 4 k-points): 2.8 min on 16 vCPUs (AMD EPYC).", "Our DFT code, r²SCAN single point (36 atoms, 24 k-points): 15 s on 4 vCPUs (AMD EPYC).", "Our DFT code, r²SCAN single point (36 atoms, 105 k-points): 13 s on 16 vCPUs (AMD EPYC).", "Our DFT code, HSE06 single point with band energies (36 atoms, 12 k-points, bands at 4 k-points): 4.5 min on 16 vCPUs (Intel Xeon).", "Our DFT code, r²SCAN single point with band energies (36 atoms, 45 k-points, bands at 4 k-points): 21 s on 16 vCPUs (Intel Xeon).", "Our DFT code, r²SCAN DFPT Γ-point phonons, permittivity and Born charges with their ground state (36 atoms, 24 k-points, further k-points of its own for the field's response): 4.0 min on 16 vCPUs (Intel Xeon).", "pydefect, finite-size charge corrections, 93 runs: 1 to 4 s each on 4 vCPUs, summing to 3.9 min.", "Its runs, timed or not, include those on the perfect crystal, and the semilocal search for the defect's structures."]}}